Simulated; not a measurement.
{"formula": "VNiIr2", "space_group": "R-3m", "property": "electric field gradients and quadrupole couplings", "method": {"name": "r²SCAN", "program": "our DFT code", "known_error": "These runs use our DFT code's usual PAW data, as the ground state did."}, "notes": ["The gradients are for atoms at rest. Vzz is the tensor's principal value of largest size. A coupling is the size of eQVzz/h, for the isotope's tabulated quadrupole moment Q (Stone, IAEA, INDC(NDS)-0833, 2021). A site's number counts its element's sites in the structure's order.", "Spin–orbit coupling is left out, which can move the gradients at and beside Ir. In our tests it moved some heavy elements' by next to nothing, and Bi's in Bi₂Se₃ by over half.", "The gradients are those of the magnetic state, whose order, uneven filling of the orbitals or slight distortion can give a site a gradient or an asymmetry that the structure's symmetry forbids. Where it makes a site's atoms differ, the largest is given. An NQR line leaves out the hyperfine field of that order, which would split it."], "caution": "Some of these results are doubtful; see the notes after them.", "structure": {"cell": {"a": 5.357, "c": 18.909}, "sites": [["V", "3a", 0, 0, 0], ["V", "6c", 0, 0, 0.218], ["Ni", "9e", 0.5, 0, 0], ["Ir", "18h", 0.1652, 0.8348, 0.5589]], "relaxed_in": "r²SCAN", "starting_structure": "a guess, made by putting other elements into another crystal's structure, and relaxing or resizing it with learned potentials"}, "values": {"sites": {"V1": {"Vzz_1e21_V_per_m2": -4.3, "asymmetry": 0.0, "isotope": "51V", "quadrupole_coupling_size_MHz": 5.41, "highest_NQR_line_MHz": 1.16}, "V2": {"Vzz_1e21_V_per_m2": 0.48, "asymmetry": 0.0, "isotope": "51V", "quadrupole_coupling_size_MHz": 0.606, "highest_NQR_line_MHz": 0.13}, "Ni": {"Vzz_1e21_V_per_m2": -1.08, "asymmetry": 0.23, "isotope": "61Ni", "quadrupole_coupling_size_MHz": 4.23, "highest_NQR_line_MHz": 2.13}, "Ir": {"Vzz_1e21_V_per_m2": 4.6, "asymmetry": 0.37, "Vzz_axis": "at right angles to c (towards a neighbouring V)", "isotope": "191Ir", "quadrupole_coupling_size_MHz": 90.8, "highest_NQR_line_MHz": 46.4}}}, "ground_state": {"method": "r²SCAN", "program": "our DFT code", "energy_above_hull_meV_per_atom": 14, "magnetic_order": "ferromagnetic", "kind_of_order_is_decided_in_this_method": false}, "notes_on_the_results": {"notes": ["By Löwdin's projections in our DFT code, Ir's d orbitals hold 7.92 electrons, and dxy + dx²−y² − (dxz + dyz)/2 − dz² is −0.04, with z along the axis of Vzz. These counts move charge from anions to cations, so they compare only between sites with like neighbours, and to about 0.03 electron. A positive imbalance makes Vzz more positive, but uneven p orbitals, which aren't counted, often outweigh it.", "The gradient at Ir is less sure than the known error says.", "The gradient at Ni is less sure than the known error says. In our repeats of gradients over 0.3 × 10²¹ V/m² that passed our other checks, our DFT code's and VASP's sizes differed by over a quarter at 17 of 48 sites of Ni, against 4% of the sites of most other elements.", "At V1, V2 and Ni, a coarser mesh of k-points may change the gradient by up to a quarter, or by 0.04 × 10²¹ V/m² where it is small.", "The remaining notes are on the crystal's structure and ground state.", "The magnetic order is undecided, since the lowest states are too close to rank with confidence. DFT often gives a metal weak moments that the real one lacks, so this one's may not be real."]}, "run_times": {"this_property": ["Our DFT code, r²SCAN single point with electric field gradients (12 atoms, 1,600 k-points, spin-polarised): 2.5 min on 16 vCPUs (Intel Xeon).", "Our DFT code, r²SCAN single point with electric field gradients on a coarser k-mesh as a check (12 atoms, 675 k-points, spin-polarised): 2.7 min on 4 vCPUs (Intel Xeon).", "Our DFT code, r²SCAN single point (12 atoms, 784 k-points, spin-polarised): 28 s on 16 vCPUs (AMD EPYC).", "Together these used 59 vCPU-minutes."]}}